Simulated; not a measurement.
{"molecule": "CH2NMe2", "what": "The cross section and rate for the ionisation of dimethylaminomethyl radical by electrons, with its polarisability, in the gas", "formula": "C3H8N", "smiles": "[CH2]N(C)C", "about": "Each species is calculated as one molecule in vacuum, in its lowest form found. Molecules are chosen to fill series, and some have never been made.", "series": ["The ions of the methyl radicals CH2X, in the gas"], "method": {"structure": "The lowest form found of the neutral, a doublet, from starts that the learned potential OrbMol-v2 proposed. It was relaxed in ωB97X-D3(BJ), in PySCF.", "cross_section": "The binary-encounter-Bethe (BEB) model of Kim and Rudd (Phys. Rev. A 50, 3954), a formula with no fitted constant, on the binding and kinetic energies of Hartree–Fock orbitals from PySCF 2.15.1. Those are in def2-TZVP. The level with the largest share (99%) of the orbital that ωB97X-D3(BJ)'s ion lacks is moved to ωB97M-V's vertical ionisation energy, as is any that lies above that, and the others keep Hartree–Fock's energies, which are often too deep. The rates depend strongly on those levels, so they're rougher than the peak. It's the total over all the ions that a collision gives, but leaves out excitation followed by autoionisation. Orbitals of like energies are listed together.", "on_G₀W₀'s_levels": "The same sum, on ωB97X-D3(BJ)'s orbitals in that basis, with their binding energies from PySCF's G₀W₀ (density-fitted, by analytic continuation), and with no level moved. Each estimates a band of the photoelectron spectrum, without spin–orbit coupling, though beyond about 20 eV a real band often breaks up into satellites. Levels that DFT puts deeper than 40 eV only keep DFT's energies, and are marked so. A level's make-up is Löwdin's, in the free atoms' orbitals. Each spin has levels of its own, which only roughly stand for the ion's multiplets.", "dipole_and_polarisability": "ωB97M-V without its VV10 term, in PySCF, with all electrons in x2c-TZVPPall and diffuse functions. The polarisability is the electronic part alone, from the dipole in small static fields."}, "checks_against_measurements": ["On 13 measured peak cross sections of main-group molecules (etchants, CO2 and halides of Si, Ga, Ge and Sn), BEB on Hartree–Fock's levels is off by a mean of 1.54 Å² (20.6%), and it misses the limits that were set beforehand (20% in values, 50% in their differences, and 85% of those with the right sign). Its mean signed error is -9.8%, and its largest is 3.71 Å². Its differences between related molecules are 38% off, and 10 of the 11 that are clearly not zero have the right sign. On those 13, BEB on G₀W₀'s levels is off by 22.7%, and misses the limits too. On 7 more (alcohols, oxides of nitrogen and C2H2), which are too few to judge, the two are off by 12.5% and 20.6%, or 16.1% and 19.5% with a rough value for SiMe4.", "The rates, and the cross sections away from the peak, aren't checked.", "On 240 measured photoelectron bands up to 20 eV, of 50 small closed-shell molecules with no metal (matched in order), G₀W₀ is off by a mean of 0.24 eV (1.6%) and at most 1.0 eV, which passes the limit of 3% that was set beforehand. On 58 measured first bands of closed shells, many with heavy atoms, G₀W₀ is off by a mean of 0.15 eV (1.3%) and at most 0.5 eV, which passes the limit of 3% that was set beforehand. Radicals' aren't checked.", "On 16 measured polarisabilities (of hydrides, halides, three metallocenes and OsO4), ωB97M-V is off by a mean of 0.31 Å³ (3.6%), which passes the limit of 6% that was set beforehand, as do its trends. It had no case like this one, so this counts as unchecked."], "vertical_ionisation_energy_eV": {"ωB97M-V": 6.31, "PBE0-D3(BJ)": 6.41, "r²SCAN-D4": 6.41, "B2GP-PLYP-D3(BJ)": 6.24, "CCSD(T)": 6.15}, "Hartree–Fock_orbitals_[binding_eV,kinetic_eV,electrons]": [[7.5, 41.1, 1, "moved to the ionisation energy"], [10.1, 39.1, 1], [12.5, 35.0, 1], [14.0, 35.7, 2], [14.3, 29.7, 2], [14.4, 35.3, 2], [14.9, 27.7, 2], [16.8, 27.4, 1], [17.3, 30.7, 3], [17.7, 30.5, 2], [20.9, 36.6, 1], [21.8, 38.2, 1], [25.1, 38.9, 1], [26.1, 37.8, 3], [33.7, 48.2, 2], [305.8, 435.9, 6], [423.4, 601.8, 2]], "BEB_cross_section_Å²": {"8 eV": 0.283, "10 eV": 0.594, "12 eV": 0.958, "15 eV": 1.62, "20 eV": 3.66, "30 eV": 6.96, "50 eV": 9.83, "70 eV": 10.5, "100 eV": 10.2, "200 eV": 8.16, "500 eV": 4.79, "1000 eV": 2.9}, "its_peak": {"eV": 76, "Å²": 10.5}, "BEB_rate_coefficient_for_Maxwellian_electrons_m³_per_s": {"kT = 2 eV": {"value": 7.2e-16, "with_the_methods'_highest_and_lowest_ionisation_energies": [6.8e-16, 8e-16]}, "kT = 3 eV": {"value": 3.4e-15, "with_the_methods'_highest_and_lowest_ionisation_energies": [3.2e-15, 3.6e-15]}, "kT = 5 eV": {"value": 1.6e-14, "with_the_methods'_highest_and_lowest_ionisation_energies": [1.5e-14, 1.6e-14]}, "kT = 10 eV": {"value": 7.3e-14, "with_the_methods'_highest_and_lowest_ionisation_energies": [7.2e-14, 7.4e-14]}}, "on_G₀W₀'s_levels": {"G₀W₀_levels_[binding_eV,kinetic_eV,electrons,make-up]": [[6.4, 40.5, 1, "59% C 2p, 30% N 2p"], [9.8, 39.0, 1, "52% N 2p, 29% C 2p"], [11.1, 37.2, 1, "44% C 2p, 35% N 2p"], [13.4, 34.0, 2, "53% C 2p, 33% H 1s"], [13.7, 32.0, 2, "56% C 2p, 37% H 1s"], [13.8, 36.1, 2, "52% C 2p, 28% H 1s"], [14.3, 28.3, 2, "59% C 2p, 37% H 1s"], [15.9, 29.2, 2, "51% C 2p, 24% H 1s"], [16.3, 31.2, 3, "49% C 2p, 24% H 1s"], [16.5, 32.5, 1, "49% C 2p, 23% H 1s"], [19.2, 38.1, 1, "36% H 1s, 24% C 2p"], [19.7, 38.8, 1, "37% H 1s, 25% C 2s"], [22.7, 40.2, 2, "44% C 2s, 26% H 1s"], [23.4, 38.3, 2, "46% C 2s, 30% H 1s"], [29.0, 49.2, 2, "44% N 2s, 26% C 2s"], [279.9, 435.5, 6, "99% C 1s", "DFT's"], [392.6, 601.4, 2, "100% N 1s", "DFT's"]], "BEB_cross_section_Å²": {"8 eV": 0.255, "10 eV": 0.573, "12 eV": 0.99, "15 eV": 1.88, "20 eV": 4.24, "30 eV": 7.88, "50 eV": 10.9, "70 eV": 11.5, "100 eV": 11.2, "200 eV": 8.82, "500 eV": 5.15, "1000 eV": 3.11}, "its_peak": {"eV": 74, "Å²": 11.5}, "BEB_rate_coefficient_for_Maxwellian_electrons_m³_per_s": {"kT = 2 eV": 7.2e-16, "kT = 3 eV": 3.6e-15, "kT = 5 eV": 1.8e-14, "kT = 10 eV": 8.2e-14}, "agreement": "Its first level, at 6.43 eV, is 2% above ωB97M-V's vertical ionisation energy. Its peak is 10% above that on Hartree–Fock's levels, and its rate at kT = 3 eV is 6% above theirs."}, "in_ωB97M-V": {"dipole_moment_D": 1.28, "mean_polarisability_Å³": 8.12}, "atoms_in_ωB97X-D3(BJ)_Å": "C 0.000 0.000 0.000; N 1.074 -0.867 -0.027; C 0.902 -2.106 -0.756; C 2.392 -0.280 -0.141; H 0.155 0.956 0.485; H -0.987 -0.445 0.013; H 0.950 -1.952 -1.845; H -0.068 -2.542 -0.512; H 1.683 -2.814 -0.470; H 2.473 0.570 0.538; H 2.600 0.070 -1.163; H 3.150 -1.018 0.135", "run_times": ["ωB97X-D3(BJ) relaxations of a neutral species, with its vibrations, and its single points in four functionals and with spin–orbit coupling, and its ions at that structure, its Hartree–Fock orbitals and its dipole in small fields, in PySCF (12 atoms): 545 s on 4 vCPUs (AMD EPYC).", "ωB97X-D3(BJ) single points of a neutral and its cation, with the neutral's Hartree–Fock orbitals and G0W0 levels, in PySCF (12 atoms): 31 s on 4 vCPUs (AMD EPYC)."]}